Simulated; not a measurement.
{"formula": "ScSe3", "space_group": "Cmcm", "property": "band gap", "method": {"name": "HSE06, without phonons or spin–orbit coupling", "program": "dft", "known_error": "In our tests HSE06 closed several narrow gaps, of up to 0.3 eV, and an optical one of 0.75 eV. A zero can also be false where the real crystal has a lower symmetry."}, "notes": ["The calculation keeps the crystal's symmetry, so it could miss a gap that needs orbitals or charges to order, or atoms to pair."], "values": {"band_gap_eV": 0.0}, "structure": {"cell": {"a": 3.785, "b": 23.4, "c": 3.805}, "sites": [["Sc", "4c", 0, 0.1722, 0.25], ["Se", "4c", 0, 0.2931, 0.25], ["Se", "4c", 0, 0.5753, 0.25], ["Se", "4c", 0, 0.9247, 0.25]], "relaxed_in": "r²SCAN+rVV10", "starting_structure": "a calculated one from the Alexandria database"}, "ground_state": {"method": "r²SCAN+rVV10", "program": "dft", "energy_above_hull_meV_per_atom": 84, "band_gap_eV": 0.0, "magnetic_order": "none"}, "run_times": {"this_property": ["HSE06 single point with band energies (8 atoms, 100 k-points, bands at 10 k-points): 2.4 min on 16 vCPUs (AMD EPYC)."]}}